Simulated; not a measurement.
{"formula": "Ba5Ta2O9(O2)", "space_group": "C2/c", "property": "vacancy", "of": {"defect": "Ta vacancy", "charge": 0}, "method": {"name": "r²SCAN supercell, relaxed in a fixed cell", "program": "dft", "known_error": "In 25 pure metals the vacancy's energy was 0.3 eV from the measured one on average and up to 1.1 eV off, and five vacancies other than O's in compounds with a gap were 0.2 to 1.1 eV too low; no alloy or metallic compound was checked, and of magnetic compounds only two oxides, whose O vacancies were 0.3 and 0.9 eV too high."}, "notes": ["It is in a supercell of 108 atoms that repeats every 10.5 Å.", "In the compound the chemical potential of Ta is at most its element's, and wherever it is lower, the vacancy costs less by as much.", "Only the neutral defect was calculated, though in a crystal with a gap a charged one may cost less.", "The values leave out spin–orbit coupling.", "The remaining notes are on the crystal's structure and ground state.", "In a wide-gap oxide of Ti, V, Nb, Ta, Mo or W, the gap in r²SCAN is typically 0 to 15% below the measured edge of absorption, by our tests."], "caution": "Some of these results are doubtful; see the notes after them.", "values": {"formation_energy_with_its_atom_put_in_its_element_eV": 14.35, "the_same_with_no_atom_moved_eV": 18.09, "element_as": "bcc Ta (space group Im-3m)", "change_of_net_moment_muB": null}, "structure": {"cell": {"a": 6.081, "b": 10.473, "c": 18.379, "beta": 91.6}, "sites": [["Ba", "4e", 0, 0.1628, 0.25], ["Ba", "8f", 0.0013, 0.4992, 0.3615], ["Ba", "8f", 0.0102, 0.1641, 0.4771], ["Ta", "8f", 0.0086, 0.1674, 0.6702], ["O", "4e", 0, 0.6859, 0.25], ["O", "8f", 0.0271, 0.0067, 0.6234], ["O", "8f", 0.1055, 0.4635, 0.5008], ["O", "8f", 0.2069, 0.2438, 0.8925], ["O", "8f", 0.2187, 0.0972, 0.757], ["O", "8f", 0.2403, 0.256, 0.3722]], "relaxed_in": "r²SCAN", "starting_structure": "a guess, made by putting other elements into another crystal's structure, and relaxing or resizing it with learned potentials"}, "ground_state": {"method": "r²SCAN", "program": "dft", "energy_above_hull_meV_per_atom": 0, "magnetic_order": "none"}, "notes_on_the_results": {"notes": ["Relaxing moves the nearest atoms: 6 O by between 0.93 Å inwards and 0.24 Å outwards. That counts only the distance from the site, and the whole move is up to 1.74 Å. The distances that shorten by 0.4 Å or more, to under 3.6 Å, are 3 Ba–O from 3.21 to 2.72 Å, 1 Ba–O from 3.99 to 2.82 Å, 2 O–O from 2.87 to 1.43 Å, 1 Ba–O from 5.18 to 3.32 Å, 1 O–Ta from 4.16 to 3.53 Å, 1 O–O from 2.85 to 2.33 Å and 3 more, which may include new bonds. One further O atom moves by 0.9 Å.", "It has no moment in this cell, where both spins share an odd number of electrons equally, though a lone vacancy would have at least one unpaired. A state with 1.0 μB lies 0.08 eV lower in this cell. It was set aside, since it lies higher once each has its estimated correction for band filling. That estimate is rough for such a vacancy, so its moment is unsure. The crystal's gap in r²SCAN is 3.54 eV, and the vacancy leaves 1.0 holes in the valence band or near it. Electrons or holes crowd the band of so small a cell, and an estimate of that, 0.17 eV, has been taken off the energy. Even so, the vacancy's energy can lie 0.5 eV from a lone one's.", "Many real oxides, nitrides and halides trap a hole on one or two anions beside a cation's vacancy, and a functional without exact exchange tends to spread it. So such a vacancy's empty levels may lie much deeper in the gap, and nothing here shows that it is a shallow acceptor.", "One Ba lies 9.7 Å away, about as far as the supercell reaches, yet its bond to one O, which is 6.8 Å from the defect, goes from 3.37 to 3.49 Å. So the distortion may be that of the defect and its copies together, and a lone one's may differ. A learned potential (PET-OMat) gave DFT its first guess. It also pushed the atoms around this vacancy to look for other minima, and the lowest that it reached in that way led DFT to the form that counts. Such a search can miss a still lower one. Ten further starting structures for DFT had a new bond or two between the vacancy's anions, or one anion moved into the empty site. Those gave no clearly lower form. Also relaxed: the same site from a starting structure with an anion in the empty site, 0.04 eV higher (its largest move is O's 1.81 Å and its shortest new contact is O–O at 1.42 Å); the same site from a starting structure with an anion in the empty site, 0.40 eV higher (its largest move is O's 2.25 Å and its shortest new contact is O–O at 1.42 Å); the same site from the undistorted crystal, 0.55 eV higher (its largest move is O's 1.19 Å and its shortest new contact is O–O at 1.34 Å); the same site from a starting structure with an anion in the empty site, 0.58 eV higher; the same site from a starting structure with an anion in the empty site, 0.61 eV higher; the same site from a starting structure with bonded anions, 0.69 eV higher; the same site from a starting structure with bonded anions, 0.80 eV higher; the same site from a starting structure with bonded anions, 1.92 eV higher; the same site from a starting structure with bonded anions, 2.05 eV higher; the same site from a starting structure with bonded anions, 2.09 eV higher."]}, "run_times": {"this_property": ["The learned potential PET-OMat, relaxations of a supercell with a vacancy (107 atoms, 1 defect position): 6.5 min on 16 vCPUs (AMD EPYC).", "r²SCAN relaxation in a fixed cell, 25 runs (3 k-points): from 54 s (108 atoms, 8 steps) to 6.8 min (107 atoms, spin-polarised, 30 steps) on 16 vCPUs, summing to 56 min.", "r²SCAN single point, 30 runs: from 13 s (36 atoms, 45 k-points) to 1.8 min (107 atoms, 15 k-points) on 16 vCPUs (AMD EPYC), summing to 28 min.", "r²SCAN single point (36 atoms, 9 k-points): 14 s on 4 vCPUs (AMD EPYC).", "r²SCAN single point (107 atoms, 3 k-points, spin-polarised): 6.5 min on 4 vCPUs (Intel Xeon).", "Together these used 24 vCPU-hours.", "Its runs, timed or not, include those on the perfect crystal, but not any shared ones behind its element's energy."]}}